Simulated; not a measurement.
{"formula": "Cr2RhIr", "space_group": "I4/mmm", "property": "magnetocrystalline anisotropy and orbital moments", "method": {"name": "r²SCAN with spin–orbit coupling, in the projected form, by second variation, summed by tetrahedra", "program": "dft", "known_error": "On 20 ferromagnetic metals in our tests, given their measured structures and orders, it had the measured easy direction for 16 and the anisotropy constant within a factor of two for 10, but another order can reverse its sign. r²SCAN has no unique form for spins that can tilt. On 60 random magnets with small cells, in the DFT code but with smearing, older PAW data and coarser k-meshes, the spin–orbit part in its multicollinear form, which we trust less, differed from the projected form's by a median of 21%, and had the other sign for 6. In the projected form, second variation came within 10% of self-consistent runs for 56 of the 58 of those that had both."}, "notes": ["In the calculated order, spins are opposed in all of the Cr–Cr pairs at 2.72 Å and in none at 3.67 Å. The real crystal's pattern can be another.", "With so heavy an element, second variation can be a third off a self-consistent result.", "The anisotropy is for 0 K, and includes the dipolar energy. We haven't tested the orbital moments against measurements.", "The remaining notes are on the crystal's structure and ground state.", "r²SCAN can give a metal moments that are too large, or that the real one lacks, and can choose the wrong order.", "r²SCAN's large moments on Cr made several metals' volumes over 5% too large in our tests."], "values": {"anisotropy_constant_MJ_per_m3": -14.3, "anisotropy_energy_meV_per_magnetic_atom": -2.4, "easy_plane_at_right_angles_to": "c", "direction_is_clear_of_the_k_point_error": true, "orbital_moments_μB": {"spins along c": {"Cr": 0.006}, "spins along a": {"Cr": 0.024}}}, "structure": {"cell": {"a": 3.85, "c": 7.34}, "sites": [["Cr", "4d", 0, 0.5, 0.25], ["Rh", "2a", 0, 0, 0], ["Ir", "2b", 0, 0, 0.5]], "relaxed_in": "r²SCAN", "starting_structure": "a calculated one from the Alexandria database"}, "ground_state": {"method": "r²SCAN", "program": "dft", "energy_above_hull_meV_per_atom": null, "magnetic_order": "antiferromagnetic"}, "notes_on_the_results": {"notes": ["Spin–orbit coupling is added to the collinear state by second variation. In r²SCAN the spin moments within atomic spheres are Cr ±2.78 μB.", "The spins lie in the plane at right angles to c. Along c they cost 2.42 meV per magnetic atom more, so K = −14.26 MJ/m³, to within about 0.48 from the k-points and how they are summed.", "In meV per magnetic atom, the energy along a less that along c is made of −2.44 from spin–orbit coupling in second variation with smearing, −0.04 from removing the smearing and +0.05 from the dipolar fields between the atoms (without a sample's shape). Half the change in each element's spin–orbit energy is Cr +0.24, Rh −0.08, Ir −2.49. That splits what two elements cause together equally between them, and would add up to the first part if second order were exact.", "Orbital moments are means over a site's atoms, projected on orthogonalised (Löwdin) atomic orbitals, in second variation, and positive where parallel to the atom's spin.", "The dipolar part is summed over the spin density of the run without spin–orbit coupling. It leaves out each atom's field on itself, taking an atom to be all the points that lie nearest to it. With touching spheres as the atoms, it would be +0.06 meV per magnetic atom, in place of +0.05.", "In its projected form, r²SCAN sees the spin density only along the direction that is being tested, so a tilt of the spins away from that direction has no exchange field.", "The finest k-mesh has 3,456 points. The directions' energies are summed on it by tetrahedra, which have no smearing but converge more slowly with the k-mesh. The density, the spin and orbital moments and the elements' shares have a Gaussian smearing of 0.1 eV. The PAW data and the cutoff, of 627 eV, are the defaults of the DFT code.", "The remaining notes are on the crystal's structure and ground state.", "The energy above the hull isn't given."]}, "run_times": {"this_property": ["r²SCAN single point (8 atoms, 432 k-points, spin-polarised): 35 s on 4 vCPUs (Intel Xeon).", "NumPy and SciPy, dipolar sum over the spin density: 6 s on 4 vCPUs (Intel Xeon).", "r²SCAN single point with force-theorem magnetic anisotropy, continued from the converged state (8 atoms, 432 k-points, 3,456-point k-mesh for the non-self-consistent bands, spin-polarised): 7.2 min on 4 vCPUs (Intel Xeon).", "Together these used 32 vCPU-minutes."]}}